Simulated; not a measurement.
{"formula": "Y2Rh3Ga9", "space_group": "Cmcm", "property": "plasma frequency and Fermi velocity", "method": {"name": "r²SCAN", "program": "The DFT code and BoltzTraP2 26.3.1", "known_error": "In our tests on 28 metals, its plasma frequencies missed the measured ones by 13% in the median and were mostly too high, most of all in the magnets Fe and FeSn, at 1.7 and 2.6 times the measured."}, "notes": ["BoltzTraP2 interpolated the bands from 564 irreducible k-points. The sums over the Fermi surface are at 300 K, without spin–orbit coupling. The plasma frequency is Drude's, unscreened. All electrons are taken to have one mean free path λ, which isn't calculated. Correlations that make electrons heavier are left out."], "values": {"plasma_frequency_eV": 3.32, "rms_fermi_velocity_1e5_m_per_s": 5.05, "resistivity_times_mean_free_path_1e-16_ohm_m2": 24.2, "lowest_plasma_frequency_eV": 2.55, "highest_plasma_frequency_eV": 3.69, "resistivity_times_mean_free_path_along_best_axis_1e-16_ohm_m2": 20.0, "resistivity_times_mean_free_path_along_worst_axis_1e-16_ohm_m2": 39.0}, "structure": {"cell": {"a": 12.948, "b": 7.5, "c": 9.491}, "sites": [["Y", "8g", 0.1646, 0.1668, 0.25], ["Rh", "4a", 0, 0, 0], ["Rh", "8e", 0.3286, 0, 0], ["Ga", "4c", 0, 0.8719, 0.25], ["Ga", "8f", 0, 0.3352, 0.0657], ["Ga", "8g", 0.104, 0.5592, 0.25], ["Ga", "16h", 0.166, 0.1681, 0.5774]], "relaxed_in": "r²SCAN", "starting_structure": "a calculated one from the Materials Project"}, "ground_state": {"method": "r²SCAN", "program": "dft", "energy_above_hull_meV_per_atom": 0, "magnetic_order": "none"}, "notes_on_the_results": {"notes": ["The plasma frequency is 3.69 eV along a, 3.61 along b and 2.55 along c, with a root mean square of 3.32. On their own k-mesh, these sums have 0.27 states per eV and atom at the Fermi level.", "The resistivity times λ is 20.0 × 10⁻¹⁶ Ω m² along a, 20.6 along b and 39.0 along c, with a harmonic mean of 24.2."]}, "run_times": {"this_property": ["r²SCAN single point with band energies, 7 runs (28 atoms, 96 k-points): from 14 s (bands at 37 k-points) to 2.7 min (bands at 320 k-points) on 16 vCPUs, summing to 12 min.", "BoltzTraP2, band interpolation and Boltzmann transport, 4 runs (28 atoms, 6 bands): from 2 s (37 irreducible k-points) to 4 s (564 irreducible k-points) on 4 vCPUs, summing to 12 s.", "Together these used 3.3 vCPU-hours."]}}